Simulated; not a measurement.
{"formula": "YPd2B2C", "space_group": "I4/mmm", "property": "optical response and colour of a metal", "method": {"name": "r²SCAN", "program": "dft", "known_error": "In our tests on 21 metals, its reflectance near 633 nm missed the measured one by 4 percentage points in the median, but by 19 to 28 in copper, TiN and AuAl₂, and in an earlier test by 38 in VN."}, "notes": ["The spectrum is that of independent particles, without local fields or spin–orbit coupling. The free electrons' damping isn't calculated, but taken as 0.1 eV. The transitions between bands are smeared by 0.1 eV, and their lifetimes, which would smooth peaks and dips, are left out.", "A reflectance is a flat surface's at normal incidence, and the colour is that of its mirror reflection in daylight. They and ε are means over polarisations. The film is free-standing and has that mean ε, and the sunlight is AM1.5G. The sphere is far smaller than the wavelength, and a value for a range is a mean over photon energy. The dip is the lowest clear local minimum from 390 to 750 nm, and its place is only rough.", "The lowest plasmon is taken as the first energy at which ε₁ rises through zero with an ε₂ under 2, or under 5 if that zero is sharp. The strongest peak of energy loss can lie far higher. Over 8 eV ε₁ often grazes zero, so the plasmon can be many eV wide, and another zero could have counted. Its energy hasn't been tested against measurement."], "values": {"unscreened_plasma_energy_of_free_electrons_eV": 5.01, "least_unscreened_plasma_energy_over_polarisations_eV": 4.89, "polarisation_of_plasmon_and_onset": "none, as they are those of the mean ε", "lowest_plasmon_eV": 13.52, "interband_onset_eV": null, "reflectance_percent": {"450 nm": 37, "550 nm": 36, "633 nm": 39, "650 nm": 40}, "permittivity_at_633_nm": {"ε1": 2.6, "ε2": 8.6}, "dip_in_reflectance": {"wavelength_nm": 490, "reflectance_percent": 32}, "interband_ε2": {"0.5 eV": 21, "0.75 eV": 20, "1 eV": 16, "1.25 eV": 12, "1.5 eV": 9.1, "2 eV": 8.4, "3 eV": 13, "5 eV": 6.8}, "colour_CIELAB": {"L*": 66, "a*": 4, "b*": -1, "C*": 4}, "sunlight_absorbed_by_an_opaque_piece_percent": 48, "daylight_through_a_10_nm_film_percent": 42, "width_of_hyperbolic_range_eV": 0.0, "absorption_of_a_small_sphere_in_water_um2_per_um3": {"400 to 700 nm": 18, "700 to 1350 nm": 11}, "mean_interband_ε2_from_800_to_2500_nm": 15}, "structure": {"cell": {"a": 3.751, "c": 10.8}, "sites": [["Y", "2a", 0, 0, 0], ["Pd", "4d", 0, 0.5, 0.25], ["B", "4e", 0, 0, 0.364], ["C", "2b", 0, 0, 0.5]], "relaxed_in": "r²SCAN", "starting_structure": "a calculated one from the Materials Cloud three-dimensional crystals database, as copied in the data set Massive Atomic Diversity"}, "ground_state": {"method": "r²SCAN", "program": "dft", "energy_above_hull_meV_per_atom": 64, "magnetic_order": "none"}, "notes_on_the_results": {"notes": ["The free electrons' plasma energy is 5.01 eV (4.9 across c and 5.2 along c). The mean ε₁ first rises through zero at 1.75 eV, but with an ε₂ of 8.5 that is too damped to count as a plasmon. The lowest zero that is sharp, or has little loss, is the plasmon at 13.52 eV. By axis, the lowest plasmons are: none under 8 eV (a zero at 2.02 eV is too damped) across c and 7.97 eV (a zero at 1.44 eV is too damped) along c.", "Up to 8 eV, the mean ε₂ of the transitions between bands has a local peak of 13 at 3.0 eV. It is already over 1 at 0.3 eV, the lowest energy that is looked at, so no onset is given. A clear window, in which it stays under 1 just above the plasmon, is looked for only where the plasmon lies under 5 eV.", "At 633 nm, by axis, ε is −0.62 + 6.8i across c and 8.9 + 12i along c.", "Between 0.5 and 5 eV, a small sphere of it in water absorbs with its most prominent peak at 1.88 eV, where its cross-section for each volume is 20 μm² per μm³ and ε is −1.5 + 7.1i for the polarisation that absorbs most. By 5 eV that cross-section has risen further, to 52. The sphere's plasmon needs ε₁ near −3.5 and a small ε₂.", "From 3.14 eV to 6.05 eV, ε₁ is negative for one polarisation and positive for another, and that is the widest of several such stretches. But to count as hyperbolic it has to be larger in size than ε₂ in both, and no such range is 0.05 eV wide. Within that stretch it comes nearest at 4.02 eV, where ε is 2.8 + 6.5i across c and −4.0 + 9.2i along c."]}, "run_times": {"this_property": ["r²SCAN single point with independent-particle optics (6 atoms, 800 k-points, 40 empty bands): 11 min on 4 vCPUs (Intel Xeon)."]}}